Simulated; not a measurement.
{"formula": "NO3Br", "space_group": "P2_12_12_1", "property": "refractive index and optical absorption", "method": {"name": "r²SCAN+rVV10 by independent particles, moved to HSE06's gap, without excitons, local fields, phonons or spin–orbit coupling", "program": "dft", "known_error": "In our tests on 54 crystals with direct gaps over 1.2 eV, it missed the refractive index measured below the gap by 3% on average, while Abbe numbers were about a quarter too high, and absorption near the edge was often only half the measured."}, "notes": ["Local fields would lower the index and the absorption most for light polarised perpendicular to its chains.", "The onsets share the error of HSE06's gap. In our tests on 150 semiconductors to which it gave 1 to 4 eV, HSE06 missed the measured gap by 0.3 eV on average, and was up to about 1 eV too narrow in ionic ones.", "The remaining notes are on the crystal's structure and ground state.", "The gap in r²SCAN+rVV10 is typically 20 to 30% too narrow, by our tests."], "caution": "Some of these results are doubtful; see the notes after them.", "values": {"refractive_index_at_long_wavelengths": 1.89, "electronic_permittivity": 3.58, "refractive_index_at_589_nm": 1.95, "refractive_index_at_589_nm_by_polarisation": {"along a": 1.76, "along b": 1.65, "along c": 2.37}, "birefringence_at_long_wavelengths": 0.637, "birefringence_at_589_nm": 0.72, "abbe_number": 20, "onset_of_direct_absorption_at_1_per_μm_eV": 4.0, "onset_above_band_gap_eV": 0.34, "onset_of_direct_absorption_at_10_per_μm_eV": 4.59, "direct_absorption_at_589_nm_per_μm": 0, "efficiency_of_an_ideal_solar_cell_0.5_μm_thick_by_direct_absorption_percent": 0.0}, "structure": {"cell": {"a": 4.078, "b": 6.507, "c": 11.492}, "sites": [["N", "4a", 0.1722, 0.0131, 0.4719], ["Br", "4a", 0.2394, 0.0202, 0.2308], ["O", "4a", 0.0287, 0.0745, 0.5618], ["O", "4a", 0.0319, 0.0945, 0.3768], ["O", "4a", 0.0988, 0.1008, 0.9669]], "relaxed_in": "r²SCAN+rVV10", "starting_structure": "a calculated one from the Materials Project"}, "ground_state": {"method": "r²SCAN+rVV10", "program": "dft", "energy_above_hull_meV_per_atom": 40, "magnetic_order": "none"}, "notes_on_the_results": {"notes": ["Every transition is moved up by 1.17 eV, which makes the least direct gap 3.67 eV, as in HSE06. That is also its band gap, to within 0.02 eV.", "The transition across r²SCAN+rVV10's least direct gap, at Γ, is forbidden or nearly so: its Kane energy 2|p|²/m is under 0.01 eV. The first transition at that point whose mean Kane energy is 1 eV or more lies 1.44 eV higher.", "Direct absorption that is under 1 per μm, but can still matter in a thick piece, begins at the least direct gap of 3.67 eV.", "Some polarisation reaches 1 per μm at 3.93 eV, and at 4.32 eV all of them do, a spread of 0.38 eV. By axis, it is first reached at 4.30 eV along a, 3.93 eV along b and 4.01 eV along c. In between, the strongest absorption falls back to 1.7 per μm, at 4.06 eV.", "Up to 11 eV, the mean ε₂, smoothed, has peaks of 6.3 at 5.1 eV, 5.3 at 6.2 eV, 5.5 at 7.0 eV and 1.1 at 9.7 eV.", "Spin–orbit coupling, which is left out, narrows the band gap by 0.06 eV, and may move the onsets by as much."]}, "run_times": {"this_property": ["HSE06 single point with band energies (20 atoms, 30 k-points, bands at 6 k-points): 46 s on 16 vCPUs (AMD EPYC).", "r²SCAN+rVV10 single point with independent-particle optics, 2 runs (20 atoms, 60 k-points): 39 s (1 k-point for the optics, 33 empty bands) and 6.8 min (64 empty bands) on 4 vCPUs (AMD EPYC).", "Together these used 42 vCPU-minutes."]}}